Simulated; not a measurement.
{"formula": "CrRh2Se4", "space_group": "C2/m", "property": "band gap", "method": {"name": "HSE06, without phonons or spin–orbit coupling", "program": "dft", "known_error": "In our tests HSE06 left no gap in two magnets that are measured to have one of about 1 eV or more."}, "notes": ["The calculation keeps the crystal's symmetry, so it could miss a gap that needs orbitals or charges to order, or atoms to pair.", "Spin–orbit coupling, which is left out, can open a gap in a partly filled 4d or 5d shell.", "The remaining notes are on the crystal's structure and ground state.", "Without a U, r²SCAN can turn an insulating sulfide or selenide with moments into a metal, as r²SCAN did GaV₄S₈ in our tests, though most such metals had no gap in HSE06 either.", "r²SCAN can give a metal moments that are too large, or that the real one lacks, and can choose the wrong order."], "structure": {"cell": {"a": 12.885, "b": 3.685, "c": 6.503, "beta": 119.03}, "sites": [["Cr", "2a", 0, 0, 0], ["Rh", "4i", 0.2582, 0, 0.2723], ["Se", "4i", 0.1315, 0, 0.4614], ["Se", "4i", 0.3672, 0, 0.0299]], "relaxed_in": "r²SCAN", "starting_structure": "a calculated one from the Materials Project"}, "values": {"band_gap_eV": 0.0}, "ground_state": {"method": "r²SCAN", "program": "dft", "energy_above_hull_meV_per_atom": 42, "band_gap_eV": 0.0, "magnetic_order": "antiferromagnetic"}, "notes_on_the_results": {"notes": ["The valence and conduction bands overlap, by at least 0.14 eV."]}, "run_times": {"this_property": ["HSE06 single point with band energies (14 atoms, 80 k-points, bands at 10 k-points, spin-polarised): 11 min on 16 vCPUs (AMD EPYC).", "HSE06 single point with band energies (14 atoms, 80 k-points, bands at 10 k-points, spin-polarised): 8.3 min on 32 vCPUs (AMD EPYC).", "PBEsol+U single point, 2 runs (14 atoms, 15 k-points, spin-polarised): 9 to 11 s each on 4 vCPUs (AMD EPYC).", "PBEsol+U search for the lowest filling of the orbitals (14 atoms, 15 k-points, spin-polarised, light settings): 17 s on 4 vCPUs (AMD EPYC).", "Together these used 7.4 vCPU-hours."]}}